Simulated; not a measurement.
{"formula": "YMn7O12", "space_group": "Im-3", "property": "orbital make-up of the electronic states", "method": {"name": "r²SCAN+U (U = 1.7 eV on Mn), with Löwdin's projections of the states", "program": "our DFT code", "known_error": "In our tests on eleven compounds of Cr to Ni, VASP's U, which acts on other orbitals than our DFT code's, gave the d states 1 to 9 points more of the valence edge, in one made the lowest empty state another band's, and moved the d states' centre up by up to 0.4 eV and the anion's p down by up to 0.6 in the five where those were compared, while another choice of orbitals often changes a share by 10 to 60% of itself."}, "notes": ["Our DFT code projects the states on free atoms' orbitals, made orthogonal by Löwdin's method, and our own script averages over energy, so counts and shares are approximate.", "A shell's centre is the mean energy of the middle 80% of its filled states, over all its element's atoms, and its marks are the means around their 10% and 90% points. Its count includes its share of the bonds, so a formally empty shell has one too.", "What a shell has below the lowest energy that is counted, as in the 2s bands of N, O and F, is left out, so its count can be short.", "Energies are from the Fermi level, and states are counted down to −12 eV. A shell may have gaps between its marks, so its centre is a mean and needn't be a level. Weight in a distant band can pull a mark far out, and the centre too.", "The U lowers the filled states of the shell that it acts on and raises the empty ones, so these figures depend on its size.", "Densities of states are of both spins, and are converged to about 5%, except beside narrow peaks and in dips. Those at the Fermi level are averaged over about 0.1 eV, so beside a steep edge they take in its tail.", "The rest of the states lies in shells that aren't named, such as most elements' outer s, or in no orbital, as between the atoms. Most metals' empty p shells aren't projected on, so their neighbours' counts and shares take in part of that weight.", "The d shell of Y is wide enough to take in part of the neighbours' states, so its weight in the filled states and at the Fermi level can be too high.", "The remaining notes are on the crystal's structure and ground state.", "r²SCAN+U can choose the wrong magnetic order, or give one to a crystal that really has none."], "caution": "The crystal's structure or ground state is in some doubt; see the notes after the results.", "values": {"filled_shells": {"Y 4d": {"electrons_per_atom": 1.1, "centre_eV": -4.82, "lower_mark_eV": -7.2, "upper_mark_eV": -2.6}, "Mn 3d": {"electrons_per_atom": 4.9, "centre_eV": -4.82, "lower_mark_eV": -7.1, "upper_mark_eV": -2.1}, "O 2p": {"electrons_per_atom": 5.1, "centre_eV": -4.73, "lower_mark_eV": -7.1, "upper_mark_eV": -2.5}}, "states_at_the_fermi_level_per_eV_per_atom": 0.15, "mean_states_per_eV_per_atom_in_ranges_from_the_fermi_level": {"−1.5 to 0 eV": 0.13, "−0.3 to 0 eV": 0.13, "0 to 0.3 eV": 0.17, "0 to 1.5 eV": 0.22}, "shares_at_the_fermi_level_percent": {"Mn 3d": 52, "O 2p": 40, "Y 4d": 1, "the rest": 8}, "states_at_the_fermi_level_per_eV_per_atom_of_its_element": {"Y 4d": 0.018, "Mn 3d": 0.22, "O 2p": 0.1}}, "structure": {"cell": {"a": 7.433}, "sites": [["Y", "2a", 0, 0, 0], ["Mn", "6b", 0, 0.5, 0.5], ["Mn", "8c", 0.25, 0.25, 0.25], ["O", "24g", 0, 0.1734, 0.3047]], "relaxed_in": "r²SCAN+U (U = 1.7 eV on Mn)", "starting_structure": "a calculated one from the Open Quantum Materials Database"}, "ground_state": {"method": "r²SCAN+U", "program": "our DFT code", "energy_above_hull_meV_per_atom": 48, "magnetic_order": "ferromagnetic", "kind_of_order_is_decided_in_this_method": false}, "notes_on_the_results": {"notes": ["Within 1.5 eV of the Fermi level the density of states, per eV and atom and averaged over about 0.1 eV, is highest (0.33) at +0.95 eV. Unaveraged, it is under 0.002, as in a gap or a very light band, from about −1.92 to −1.37 eV.", "The remaining notes are on the crystal's structure and ground state.", "The Mn ions lie on a symmetry axis and, by a rough count from the net moment, may have their d level partly filled, and no run started from a Jahn–Teller distortion that alternates from ion to ion. So r²SCAN+U could have missed a gap that needs such a distortion, or an order of the orbitals or charges.", "The electrons with a U may settle in several states, and this is the lowest that a search found in this cell.", "The crystal comes out as a metal with its U, which suits insulators: a U favours moments, and an order of charges or orbitals that would open a gap can be missed."]}, "run_times": {"this_property": ["Our DFT code, r²SCAN+U single point with density of states (20 atoms, 7×7×7 k-mesh, 13×13×13 k-mesh for the density of states, spin-polarised): 36 s on 16 vCPUs (AMD EPYC)."]}}